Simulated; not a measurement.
{"property": "how strain changes a point defect's energies", "host": "L1₂ Al3Sc", "formula": "Al3Sc", "defect": "Au on a site of Al", "symbol": "Au_Al", "method": "Plane-wave PAW DFT, in a supercell of 108 sites with 6×6×6 k-points, Methfessel–Paxton smearing of 0.2 eV and the defect's own symmetry, at 0 K and without vibrations, dispersion or spin–orbit coupling. It started on that site and was rattled and relaxed, and no other site was searched. PBEsol relaxed the atoms to 0.005 eV/Å without strain, and to 0.01 at each strain of the series. r²SCAN and RPBE each moved the atoms again, without strain. Each method has its own lattice and elastic constants, and its cutoff's middle is 390 eV in PBEsol, 450 eV in r²SCAN and 390 eV in RPBE. Each relaxed cell was searched for lower electronic states of that symmetry. A strained one starts from the unstrained structure and magnetic order, so another form may come lower under strain. Dipoles come from the stress less the perfect supercell's, averaged over the defect's own symmetry.", "known_error": "On about 4×4×4 k-points the main method (PBEsol, or RPBE in Fe, Co and Ni) missed 63 measured volumes of solutes and vacancies in elemental metals by just over 25% of their mean size on average, with every clear sign right, which narrowly fails a mark that was set beforehand. It was worst in iron and for both vacancies that were checked, whose contractions came out about twice the measured ones. No compound was checked. The series' departures from straight lines depend on the k-mesh, and are unsure.", "definitions": "Strain and stress are positive in tension. The conventional cell's a lies along x and its b in the plane of x and y, and tensors are listed as xx, yy, zz, yz, xz and xy. The elastic dipole is minus the formation energy's slope in the strain, with the atoms' chemical potentials fixed. The relaxation volume is that energy's slope in the pressure, where 1 Å³ is 6.24 meV/GPa. It's the crystal's change of volume at a fixed number of sites. An atom's listed neighbours are only its nearest, and may leave out bonds that are over about a tenth longer. Under biaxial strain the crystal is a film on the named plane with a free face, and under uniaxial stress a bar along the named direction with free sides, both by linear elasticity. Slopes are for the printed orientation under each equivalent plane or direction. The series takes at each sign the one that lowers the energy most, as if the defect could turn.", "notes": [], "host_crystal": {"space_group": "Pm-3m", "a_b_c_Å": {"PBEsol": [4.071, 4.071, 4.071], "r²SCAN": [4.086, 4.086, 4.086], "RPBE": [4.138, 4.138, 4.138]}, "volume_per_atom_Å3": {"PBEsol": 16.87, "r²SCAN": 17.06, "RPBE": 17.71}, "bulk_modulus_GPa": {"PBEsol": 92, "r²SCAN": 94, "RPBE": 83}, "elastic_constants_in_PBEsol_GPa": {"C11": 192, "C12": 42, "C44": 78}}, "structure_in_PBEsol": {"point_group_within_0.04_Å": "4/mmm", "in_words": "One Au has 8 Al at 2.84 Å and 4 Sc at 2.94 Å, and lies on a site of Al, which in the perfect crystal has 12 neighbours at a mean 2.88 Å.", "nearest_atoms_Å": ["Au 0.00 0.00 0.00", "Al 2.00 -2.01 0.00", "Al 2.00 0.00 -2.01", "Al 2.00 0.00 2.01", "Al -2.00 -2.01 0.00", "Al -2.00 0.00 -2.01", "Al 2.00 2.01 0.00", "Al -2.00 0.00 2.01", "Al -2.00 2.01 0.00", "Sc 0.00 -2.08 -2.08", "Sc 0.00 -2.08 2.08", "Sc 0.00 2.08 -2.08", "Sc 0.00 2.08 2.08"]}, "Bader_charges_and_volumes_in_PBEsol": "Au -2.12 e and 27.4 Å³; the perfect host's Al -0.36 e and 18.4 Å³; the perfect host's Sc +1.09 e and 12.2 Å³", "elastic_dipole_eV": {"PBEsol": [-1.4, 1.1, 1.1, 0.0, 0.0, 0.0], "r²SCAN": [-1.0, 1.3, 1.3, 0.0, 0.0, 0.0], "RPBE": [-0.8, 1.3, 1.3, 0.0, 0.0, 0.0]}, "relaxation_volume_Å3": {"PBEsol": 0.5, "r²SCAN": 0.9, "RPBE": 1.2}, "slopes_of_the_formation_energy": {"meV_per_%_of_biaxial_strain": {"(0 0 1), (0 1 0)": {"PBEsol": 8, "r²SCAN": 3, "RPBE": 0}, "(1 0 0)": {"PBEsol": -28, "r²SCAN": -30, "RPBE": -30}}, "meV_per_%_of_strain_under_uniaxial_stress": {"[1 0 0]": {"PBEsol": 18, "r²SCAN": 15, "RPBE": 13}, "[0 1 0], [0 0 1]": {"PBEsol": -12, "r²SCAN": -13, "RPBE": -12}}}, "agreement_of_the_methods": "Each of the defect's volumes and slopes has 3 methods. Of the 4 that aren't close to zero, they agree on every sign, and their range is a median 18% of the largest size.", "series_in_PBEsol": {"hydrostatic_pressure": {"volume_change_%": [-1.5, 0.0, 1.5], "pressure_GPa": [1.42, 0.0, -1.33], "defect": {"change_in_formation_energy_meV": [5, 0, -3], "mean_distance_from_Au_to_its_8_nearest_Al_Å": [2.822, 2.837, 2.851]}}, "biaxial_strain_on_(0 0 1)_unless_another_is_named": {"strain_%": [-2.0, -1.0, 0.0, 1.0, 2.0], "stress_GPa": [-4.75, -2.26, 0.0, 2.05, 3.88], "volume_change_per_unit_strain": 1.56, "defect": {"plane": ["(0 0 1)", "(0 0 1)", null, "(1 0 0)", "(1 0 0)"], "change_in_formation_energy_meV": [-15, -8, 0, -26, -47], "mean_distance_from_Au_to_its_8_nearest_Al_Å": [2.802, 2.819, 2.837, 2.841, 2.846]}}, "uniaxial_stress_along_[1 0 0]_unless_another_is_named": {"strain_%": [-1.0, 0.0, 1.0], "stress_GPa": [-1.79, 0.0, 1.74], "volume_change_per_unit_strain": 0.64, "defect": {"direction": ["[1 0 0]", null, "[0 1 0]"], "change_in_formation_energy_meV": [-18, 0, -11], "mean_distance_from_Au_to_its_8_nearest_Al_Å": [2.825, 2.837, 2.838]}}}, "run_times": ["PBEsol relaxation, in the DFT code (108 atoms): 26 s on 32 vCPUs (Intel Xeon).", "PBEsol relaxation and search for lower states of the perfect supercell, in the DFT code (108 atoms): 32 s on 32 vCPUs (AMD EPYC).", "PBEsol relaxation and search for lower states, in the DFT code (108 atoms): 149 s on 32 vCPUs (Intel Xeon).", "PBEsol relaxations and searches for lower states under strain of the perfect supercell, in the DFT code, 5 runs (108 atoms): 64 to 221 s each on 32 vCPUs (AMD EPYC).", "PBEsol relaxations and searches for lower states under strain, in the DFT code, 3 runs (108 atoms): 408 to 765 s each on 32 vCPUs (AMD EPYC 9755).", "r²SCAN relaxation and search for lower states of the perfect supercell, in the DFT code (108 atoms): 53 s on 32 vCPUs (AMD EPYC).", "r²SCAN relaxation and search for lower states, in the DFT code (108 atoms): 324 s on 32 vCPUs (AMD EPYC 9755).", "RPBE relaxation and search for lower states of the perfect supercell, in the DFT code (108 atoms): 46 s on 32 vCPUs (AMD EPYC).", "RPBE relaxation and search for lower states, in the DFT code (108 atoms): 149 s on 32 vCPUs (Intel Xeon)."]}